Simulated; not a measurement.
{"series": "Rh(CH2CHCHCH2)(Cp)* → Rh(CH2CHCHCH2)* + (Cp)* (Cp is cyclopentadienyl, C5H5), on the clean faces of conductors", "what_changes": "the face", "about": "These values are gathered from the members' own records, and the series may have further members that aren't given here. A pair of members is compared in the methods that have both. The methods disagree on it if two put it in opposite orders, each by more than any stated margin, and it's otherwise too close to tell if one is within that margin. Signs are counted likewise. A percentage is null where the mean size is within the margin. Agreement between methods doesn't show that they're right.", "quantities": [{"quantity": "the reaction's energy, in eV", "methods_and_checks": ["Plane-wave PAW DFT. rev-vdW-DF2 made the structures and vibrations, from starts that learned potentials proposed, and r²SCAN+rVV10, optB88-vdW and RPBE are single points on those structures. optB88-vdW is close kin to rev-vdW-DF2, so their agreement shows little, and RPBE has no dispersion, so it binds large fragments too weakly. A star marks what is adsorbed. Each fragment is alone in its cell on a clean face, where a film that grows is crowded and rough. Energies are electronic, with no zero-point energy unless they say so. Against 9 binding energies of H, O and small molecules on Ru, Rh and Ir, derived from measurements, the mean absolute error was 0.33 eV (29% of the mean size) in rev-vdW-DF2, 0.49 (43%) in r²SCAN+rVV10, 0.33 (29%) in optB88-vdW and 0.29 (25%) in RPBE. In rev-vdW-DF2, all of them were too strong. RPBE's error is mostly that of NH₃ and two alkanes, which it binds too weakly or not at all. In rev-vdW-DF2, 7 differences between them of over 0.2 eV (0.61 on average) were 25% off, and 100% had the right sign. So rev-vdW-DF2 missed our pass mark (0.2 eV and 25%, with differences under 50% off and 85% right in sign). Trends between faces are barely tested. No measured case had a halogen, a precursor or a large ligand, or was on Mo or a compound. In all 26 whole reactions that were checked against tabulated enthalpies (of metal halides, carbonyls and RuO₄), all four methods put the way from the gaseous precursor to the film too far uphill, by a mean 1.6 to 1.9 eV a molecule (47% to 57% of the mean size). Their spread doesn't show this error, and how it's shared among the steps is unknown."], "members": [{"member": "Rh(100)", "note": "Rh(CH2CHCHCH2)(Cp)* has a ring that lies on the slab, and holds its Rh by only one carbon, so it's well on the way to splitting.", "rev-vdW-DF2": -0.76, "r²SCAN+rVV10": -0.73, "optB88-vdW": -0.87, "RPBE": -1.05}, {"member": "Rh(111)", "note": "Rh(CH2CHCHCH2)(Cp)* has a ring that lies on the slab, and holds its Rh by only one carbon, so it's well on the way to splitting.", "rev-vdW-DF2": -0.59, "r²SCAN+rVV10": -0.69, "optB88-vdW": -0.6, "RPBE": -0.5}, {"member": "Rh(211)", "rev-vdW-DF2": -1.2, "r²SCAN+rVV10": -1.19, "optB88-vdW": -1.2, "RPBE": -1.53}], "agreement": {"margin": 0.05, "all methods but RPBE": {"on_each_member's_sign": {"agree": 3, "disagree": 0}, "on_each_pair's_order": {"agree": 2, "disagree": 0, "too_close_to_tell": 1}}, "all methods": {"on_each_member's_sign": {"agree": 3, "disagree": 0}, "on_each_pair's_order": {"agree": 2, "disagree": 0, "too_close_to_tell": 1}}, "r²SCAN+rVV10 against rev-vdW-DF2": {"on_each_member's_sign": {"agree": 3, "disagree": 0}, "on_each_pair's_order": {"agree": 2, "disagree": 0, "too_close_to_tell": 1}, "mean_difference": -0.02, "mean_absolute_difference_as_percent_of_the_mean_size": 5.5, "mean_absolute_difference_in_changes_between_members_as_percent_of_their_mean_size": 21.3}, "optB88-vdW against rev-vdW-DF2": {"on_each_member's_sign": {"agree": 3, "disagree": 0}, "on_each_pair's_order": {"agree": 3, "disagree": 0}, "mean_difference": -0.04, "mean_absolute_difference_as_percent_of_the_mean_size": 4.7, "mean_absolute_difference_in_changes_between_members_as_percent_of_their_mean_size": 18.0}, "RPBE against rev-vdW-DF2": {"on_each_member's_sign": {"agree": 3, "disagree": 0}, "on_each_pair's_order": {"agree": 3, "disagree": 0}, "mean_difference": -0.177, "mean_absolute_difference_as_percent_of_the_mean_size": 27.8, "mean_absolute_difference_in_changes_between_members_as_percent_of_their_mean_size": 68.9}}}, {"quantity": "the barrier, as the rise from the reactants to the highest of them, the top and the products, in eV", "methods_and_checks": ["Plane-wave PAW DFT. rev-vdW-DF2 made the structures and vibrations, from starts that learned potentials proposed, and r²SCAN+rVV10, optB88-vdW and RPBE are single points on those structures. optB88-vdW is close kin to rev-vdW-DF2, so their agreement shows little, and RPBE has no dispersion, so it binds large fragments too weakly. A star marks what is adsorbed. Each fragment is alone in its cell on a clean face, where a film that grows is crowded and rough. Energies are electronic, with no zero-point energy unless they say so. Against 15 barriers of small molecules on Ru, Rh, Ir and NiAl, derived from measurements (three are those of functionals that match molecular beams, one of them RPBE), the mean absolute error was 0.41 eV (46% of the mean size) in rev-vdW-DF2, 0.50 (55%) in r²SCAN+rVV10, 0.35 (39%) in optB88-vdW and 0.16 (18%) in RPBE. On average rev-vdW-DF2 put the 7 from the gas 0.56 eV (77%) too low, the 5 splittings on the surface 0.29 eV (31%) too low and the 3 recombinations 0.28 eV (22%) too high. In rev-vdW-DF2, 29 differences between them of over 0.2 eV (0.87 on average) were 58% off, and 86% had the right sign. So rev-vdW-DF2 missed our pass mark (0.2 eV and 25%, with differences under 50% off and 85% right in sign). RPBE met it. Trends between faces are barely tested. No measured case had a halogen, a precursor or a large ligand, or was on Mo or a silicide. In all 26 whole reactions that were checked against tabulated enthalpies (of metal halides, carbonyls and RuO₄), all four methods put the way from the gaseous precursor to the film too far uphill, by a mean 1.6 to 1.9 eV a molecule (47% to 57% of the mean size). Their spread doesn't show this error, and how it's shared among the steps is unknown."], "members": [{"member": "Rh(100)", "note": "Rh(CH2CHCHCH2)(Cp)* has a ring that lies on the slab, and holds its Rh by only one carbon, so it's well on the way to splitting. On PET-MAD the molecule broke as it landed in 17 of 112 tries, so it probably also has a faster way to split than this one.", "r²SCAN+rVV10": 0.72, "optB88-vdW": 0.59, "RPBE": 0.46}, {"member": "Rh(111)", "note": "Rh(CH2CHCHCH2)(Cp)* has a ring that lies on the slab, and holds its Rh by only one carbon, so it's well on the way to splitting. On a rigid slab the saddle has no imaginary mode, so its lowest one is left out of the rates.", "rev-vdW-DF2": 0.0, "r²SCAN+rVV10": 0.0, "optB88-vdW": 0.0, "RPBE": 0.0}, {"member": "Rh(211)", "note": "On the lowest proposed path DFT found no saddle, and its products relaxed straight back to the reactants. The path may rise further, so the barrier is a lower bound for it.", "rev-vdW-DF2": 0.13, "r²SCAN+rVV10": 0.12, "optB88-vdW": 0.11, "RPBE": 0.04}]}]}